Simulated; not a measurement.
{"formula": "Ti3Sn", "space_group": "Cmcm", "property": "altermagnetism and spin splitting", "method": {"name": "r²SCAN", "program": "dft", "known_error": "Its classing of a given order agreed with a second analysis for all 137 antiferromagnets in our tests, so it is as sure as the calculated order and structure."}, "notes": ["The values leave out spin–orbit coupling.", "The remaining notes are on the crystal's structure and ground state.", "r²SCAN can give a metal moments that are too large, or that the real one lacks, and can choose the wrong order."], "caution": "The crystal's structure or ground state is in some doubt; see the notes after the results.", "structure": {"cell": {"a": 5.736, "b": 10.628, "c": 4.739}, "sites": [["Ti", "4c", 0, 0.1826, 0.25], ["Ti", "8g", 0.2365, 0.9283, 0.25], ["Sn", "4c", 0, 0.6667, 0.25]], "relaxed_in": "r²SCAN", "starting_structure": "a calculated one from the Materials Project"}, "values": {"is_altermagnet": false, "largest_spin_moment_within_a_sphere_μB": 0.91}, "ground_state": {"method": "r²SCAN", "program": "dft", "energy_above_hull_meV_per_atom": 5, "magnetic_order": "antiferromagnetic"}, "notes_on_the_results": {"notes": ["In the calculated order, spins are opposed in all of the Ti1–Ti2 pairs at 2.97 Å and in all at 3.02 Å. An element's sites are numbered as they come in the structure. The real crystal's pattern can be another.", "It isn't an altermagnet, since a translation takes one spin's atoms to the other's, which makes the two spins' bands the same at every k-point. None of the orders that were searched is one.", "The remaining notes are on the crystal's structure and ground state.", "The crystal lies 5 meV per atom above another structure of this formula, one built by analogy in space group Pm-3n.", "In its magnetic order, a distortion strains the crystal by up to 0.9% and shifts atoms by up to 0.08 Å, which is averaged out in the structure that is given."]}}